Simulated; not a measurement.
{"formula": "Eu3Pd4As4", "space_group": "Pmmm", "property": "Mössbauer parameters", "of": {"nucleus": "151Eu"}, "method": {"name": "r²SCAN", "program": "dft", "known_error": "In our tests its isomer shifts missed 26 measured ones by 1.3 mm/s on average, of a range of 14."}, "notes": ["The parameters are for atoms at rest. Velocities are for the γ ray of 21.54 keV. The coupling is eQVzz, for the ground level's tabulated quadrupole moment Q of +903 mb (Stone, IAEA, INDC(NDS)-0833, 2021). A site's number counts its element's sites in the structure's order.", "The isomer shift is against EuF₃, from the density at the nucleus by a straight line that is fitted to the measured shifts of 26 sites. It spreads the shifts of Eu(II) about half as widely again as they are measured. For Eu(III) it has held only in oxides and a fluoride. Beside Cl and Br, r²SCAN left that ion partly divalent, and its shift 4 mm/s too low. We haven't compared this nucleus's calculated couplings with measured ones.", "Spin–orbit coupling is left out, which can move the gradients at and beside Eu. In our tests it moved some heavy elements' by next to nothing, and Bi's in Bi₂Se₃ by over half.", "The gradients are those of the magnetic state, whose order, uneven filling of the orbitals or slight distortion can give a site a gradient or an asymmetry that the structure's symmetry forbids.", "In a metal, Eu that is really trivalent or of intermediate valence can come out too nearly divalent, with a shift that is several mm/s too low.", "The remaining notes are on the crystal's structure and ground state.", "r²SCAN puts Eu's filled 4f levels too high, which narrows the gap of a compound of divalent Eu or closes it, and its volume can be 5% too small.", "r²SCAN can choose the wrong magnetic order in a metal."], "structure": {"cell": {"a": 4.16, "b": 4.307, "c": 12.764}, "sites": [["Eu", "1a", 0, 0, 0], ["Eu", "2r", 0, 0.5, 0.2987], ["Pd", "1c", 0, 0, 0.5], ["Pd", "1h", 0.5, 0.5, 0.5], ["Pd", "2s", 0.5, 0, 0.1898], ["As", "2s", 0.5, 0, 0.3828], ["As", "2t", 0.5, 0.5, 0.0997]], "relaxed_in": "r²SCAN", "starting_structure": "a calculated one from the Materials Project"}, "values": {"sites": {"Eu1": {"isomer_shift_mm_per_s": -9.3, "quadrupole_coupling_mm_per_s": 5.0, "Vzz_1e21_V_per_m2": 3.98, "asymmetry": 0.27, "Vzz_axis": "along b"}, "Eu2": {"isomer_shift_mm_per_s": -9.5, "quadrupole_coupling_mm_per_s": 1.6, "Vzz_1e21_V_per_m2": 1.28, "asymmetry": 0.24, "Vzz_axis": "along b"}}, "mean_isomer_shift_mm_per_s": -9.5}, "ground_state": {"method": "r²SCAN", "program": "dft", "energy_above_hull_meV_per_atom": 0, "magnetic_order": "antiferromagnetic"}, "notes_on_the_results": {"notes": ["No hyperfine field is given, since in our tests at Eu and Gd its contact part was 3 to 8 times the whole measured field."]}, "run_times": {"this_property": ["r²SCAN single point with electric field gradients, 2 runs (22 atoms, spin-polarised): 77 s (192 k-points) and 1.8 min (440 k-points) on 16 vCPUs (AMD EPYC)."]}}